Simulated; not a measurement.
{"formula": "Ti3AlN", "space_group": "Pm-3m", "property": "electric field gradients and quadrupole couplings", "method": {"name": "r²SCAN", "program": "dft", "known_error": "In our tests on 74 crystals, 83 quadrupole couplings of various elements lay typically 10% from the measured ones, and within 25% four times in five, though small ones can be far off."}, "notes": ["The gradients are for atoms at rest. Vzz is the tensor's principal value of largest size. A coupling is the size of eQVzz/h, for the isotope's tabulated quadrupole moment Q (Stone, IAEA, INDC(NDS)-0833, 2021).", "The remaining notes are on the crystal's structure and ground state.", "A real form can lie above another if it is made at high pressure or temperature. DFT can also misrank two forms, as r²SCAN puts rutile above anatase, and hcp Co above bcc."], "structure": {"cell": {"a": 4.111}, "sites": [["Ti", "3c", 0, 0.5, 0.5], ["Al", "1a", 0, 0, 0], ["N", "1b", 0.5, 0.5, 0.5]], "relaxed_in": "r²SCAN", "starting_structure": "a calculated one from the Materials Project"}, "values": {"sites": {"Ti": {"Vzz_1e21_V_per_m2": -9.06, "asymmetry": 0.0, "Vzz_axis": "along ⟨100⟩ (towards a neighbouring N)", "isotope": "49Ti", "quadrupole_coupling_size_MHz": 54.1, "highest_NQR_line_MHz": 11.6}, "Al": {"Vzz_1e21_V_per_m2": 0.0}, "N": {"Vzz_1e21_V_per_m2": 0.0}}}, "ground_state": {"method": "r²SCAN", "program": "dft", "energy_above_hull_meV_per_atom": 55, "magnetic_order": "none"}, "notes_on_the_results": {"notes": ["The remaining notes are on the crystal's structure and ground state.", "The crystal lies 55 meV per atom above another structure of this formula, one built by analogy with a form of Hf₃AlN, in space group Cmcm."]}, "run_times": {"this_property": ["r²SCAN single point with electric field gradients, 2 runs (5 atoms): 7 s (2,916 k-points) and 10 s (5,488 k-points) on 4 vCPUs (Intel Xeon)."]}}